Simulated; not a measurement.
{"formula": "CeIn2GaCl6", "space_group": "P2_1/c", "property": "magnetic ground state among collinear orders", "method": {"name": "r²SCAN+U (U = 1 eV on Ce)", "program": "dft", "known_error": "On oxides and halides of Ce and uranium we have tested it on only two measured magnets, which are too few to give its error."}, "notes": ["The moments are spins alone, and a site's is that within a sphere whose radius is about 0.4 of its atom's shortest bond.", "This is the lowest state found from seven collinear starts.", "The electrons with a U may settle in several states, and this is the lowest that a search found in this cell. The moment on Ce is the spin alone, without the orbital moment, which opposes the spin and is usually larger.", "In our tests on UO₂, CeO₂ and CeF₃, the gap in r²SCAN+U was about 1 to 3 eV too narrow (against the measured gaps in Chen and Kaltsoyannis, J. Phys. Chem. C 126, 11426, 2022; Lukens et al., Chemical Science, 2023; and Itoh et al., Journal of Luminescence, 2009)."], "caution": "Some of these results are doubtful; see the notes after them.", "values": {"magnetic_order": "ferromagnetic", "kind_of_order_is_decided_in_this_method": false, "net_moment_μB_per_formula_unit": 1.0, "magnetisation_T": 0.037, "site_moments_μB": {"Ce": 0.99}}, "structure": {"cell": {"a": 7.259, "b": 8.153, "c": 12.476, "beta": 121.61}, "sites": [["Ce", "2a", 0, 0, 0], ["In", "4e", 0.292, 0.0787, 0.7616], ["Ga", "2d", 0.5, 0, 0.5], ["Cl", "4e", 0.1038, 0.0498, 0.2456], ["Cl", "4e", 0.2307, 0.7101, 0.0673], ["Cl", "4e", 0.3667, 0.1657, 0.0423]], "relaxed_in": "r²SCAN+U (U = 1 eV on Ce)", "starting_structure": "a calculated one from the Alexandria database"}, "ground_state": {"method": "r²SCAN+U", "program": "dft", "energy_above_hull_meV_per_atom": 86}, "notes_on_the_results": {"notes": ["The magnetic order is undecided, since the lowest states are too close to rank with confidence. One of them has opposed spins and no net moment, and the values are for another. The spins lie 7.3 Å or more apart and hardly couple, so they would be paramagnetic at all but the lowest temperatures."]}}